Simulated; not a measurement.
{"formula": "Ni2PdBi4", "space_group": "C2/m", "property": "electric field gradients and quadrupole couplings", "method": {"name": "r²SCAN", "program": "our DFT code", "known_error": "In our tests on 74 crystals, 83 quadrupole couplings of various elements lay typically 10% from the measured ones, and within 25% four times in five, though small ones can be far off."}, "notes": ["The gradients are for atoms at rest. Vzz is the tensor's principal value of largest size. A coupling is the size of eQVzz/h, for the isotope's tabulated quadrupole moment Q (Stone, IAEA, INDC(NDS)-0833, 2021, and for Bi arXiv:2503.19488). A site's number counts its element's sites in the structure's order. The gradients are calculated with harder PAW data than usual, which can change the gradients at elements other than Bi by about a tenth.", "Spin–orbit coupling is left out, which can move the gradients at and beside Bi. In our tests it moved some heavy elements' by next to nothing, and Bi's in Bi₂Se₃ by over half.", "The gradient at Pd is what is left of large parts that cancel. In our repeats of gradients over 0.3 × 10²¹ V/m² that passed our other checks, our DFT code's and VASP's sizes differed by over a quarter at 3 of 36 sites of Pd and 12 of 55 of Pt.", "The gradient at Ni is less sure than the known error says. In our repeats of gradients over 0.3 × 10²¹ V/m² that passed our other checks, our DFT code's and VASP's sizes differed by over a quarter at 17 of 48 sites of Ni and 12 of 44 of Ir, against 4% of all others."], "caution": "Some of these results are doubtful; see the notes after them.", "structure": {"cell": {"a": 13.1, "b": 4.089, "c": 7.004, "beta": 121.25}, "sites": [["Ni", "4i", 0.2486, 0, 0.2549], ["Pd", "2a", 0, 0, 0], ["Bi", "4i", 0.1362, 0, 0.4801], ["Bi", "4i", 0.3642, 0, 0.0356]], "relaxed_in": "r²SCAN", "starting_structure": "a calculated one from the Alexandria database"}, "values": {"sites": {"Ni": {"Vzz_1e21_V_per_m2": -1.23, "asymmetry": 0.44, "isotope": "61Ni", "quadrupole_coupling_size_MHz": 4.84, "highest_NQR_line_MHz": 2.49}, "Pd": {"Vzz_1e21_V_per_m2": -5.59, "asymmetry": 0.09, "isotope": "105Pd", "quadrupole_coupling_size_MHz": 89.2, "highest_NQR_line_MHz": 26.7}, "Bi1": {"Vzz_1e21_V_per_m2": 15.9, "asymmetry": 0.57, "Vzz_axis": "at 69° to its shortest bond (to Ni)", "isotope": "209Bi", "quadrupole_coupling_size_MHz": 162, "highest_NQR_line_MHz": 26.3}, "Bi2": {"Vzz_1e21_V_per_m2": 23.5, "asymmetry": 0.39, "Vzz_axis": "at 77° to its shortest bond (to Ni)", "isotope": "209Bi", "quadrupole_coupling_size_MHz": 240, "highest_NQR_line_MHz": 39.5}}}, "ground_state": {"method": "r²SCAN", "program": "our DFT code", "energy_above_hull_meV_per_atom": 18, "magnetic_order": "none"}, "notes_on_the_results": {"notes": ["By Löwdin's projections, Bi1's p orbital along the axis of Vzz holds 1.04 electrons, and the two across it 1.10 each on average; Bi2's p orbital along the axis of Vzz holds 1.02 electrons, and the two across it 1.12 each on average. These counts move charge from anions to cations, so they compare only between sites with like neighbours, and to about 0.03 electron. In our tests an imbalance of under 0.2 electron followed the gradient poorly.", "At Ni and Pd, a coarser mesh of k-points may change the gradient by up to a quarter, or by 0.04 × 10²¹ V/m² where it is small.", "The remaining notes are on the crystal's structure and ground state.", "Spin–orbit coupling takes the ground state's density of states at the Fermi level from 0.44 to 0.53 per eV per atom."]}, "run_times": {"this_property": ["Our DFT code, r²SCAN single point with electric field gradients, 2 runs (7 atoms, 800 eV cutoff): 59 s (1,323 k-points) and 92 s (2,400 k-points) on 16 vCPUs (AMD EPYC).", "Our DFT code, r²SCAN single point (7 atoms, 540 k-points): 46 s on 4 vCPUs (AMD EPYC).", "Together these used 43 vCPU-minutes."]}}